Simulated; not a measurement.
{"formula": "TiPtGe", "space_group": "F-43m", "property": "Raman spectrum", "method": {"name": "harmonic modes at Γ, from force constants, Born charges and Raman tensors by perturbation theory in r²SCAN, with Placzek's formula for a powder's areas at 532 nm and 300 K, off resonance", "program": "The DFT code, with our own scripts for the modes, their symmetries and their areas", "known_error": "In our tests on 40 insulators, half of 110 measured Raman lines were met within 1.4%, and nine in ten within 7%; the line of largest area was the one that is measured strongest in 8 of 10 crystals (whose spectra we took from memory), and no efficiency was set against a measured one."}, "notes": ["Strongest means of largest area. Widths aren't calculated, and a narrow line may stand taller.", "Only a few kinds of bond are examined in naming a mode's motion, so it may also stretch others.", "The values leave out spin–orbit coupling.", "The remaining notes are on the crystal's structure and ground state.", "In an intermetallic compound, boride, carbide or silicide of a transition metal, the gap in r²SCAN can be too wide as well as too narrow.", "With spin–orbit coupling a gap in r²SCAN is usually too narrow, so it needn't be nearer the real one than the gap without."], "caution": "Some of these results are doubtful; see the notes after them.", "values": {"lines_allowed_by_symmetry": 2, "strongest_line_cm-1": 248, "strongest_line_percent_of_area": 93, "strongest_line_efficiency_1e-9_per_cm_per_sr": 8100, "total_efficiency_1e-9_per_cm_per_sr": 8700, "lines": [{"frequency_cm-1": 197, "symmetry": "T2", "area_percent_of_strongest": 8, "kinetic_energy_and_motion": "Ge 74%, Pt 25%; stretches Pt–Ge"}, {"frequency_cm-1": 248, "symmetry": "T2", "area_percent_of_strongest": 100, "kinetic_energy_and_motion": "Ti 85%"}], "optical_modes_by_where_symmetry_allows_them": {"Raman and infrared": "2T2"}, "mean_electronic_permittivity": 17.45}, "structure": {"cell": {"a": 5.948}, "sites": [["Ti", "4a", 0, 0, 0], ["Pt", "4c", 0.25, 0.25, 0.25], ["Ge", "4b", 0.5, 0.5, 0.5]], "relaxed_in": "r²SCAN", "starting_structure": "a calculated one from the Materials Project"}, "ground_state": {"method": "r²SCAN", "program": "dft", "energy_above_hull_meV_per_atom": 0, "magnetic_order": "none"}, "notes_on_the_results": {"notes": ["With a least direct gap of only 1.98 eV in r²SCAN, the Raman strengths are rough, and in our test a gap of 1.2 eV gave ZnO the wrong strongest line. They grow fast as a gap narrows, so any error in the gap shows in them, and a laser of 2.33 eV that is near the real gap, or above it, gives other strengths, by resonance.", "Polar modes are given at their transverse frequencies, with only the Raman area that is scattered within about 15 cm⁻¹ of those. Their longitudinal and oblique waves scatter at other frequencies, up to 272 cm⁻¹, and are left out of the lines, the total and the shares.", "A separate calculation of its harmonic spectrum, by frozen waves, found no imaginary mode at its own wavevectors."]}, "run_times": {"this_property": ["r²SCAN DFPT Γ-point phonons, permittivity and Born charges with their ground state (3 atoms, 7×7×7 k-mesh, further k-points of its own for the field's response): 13 s on 4 vCPUs (AMD EPYC).", "r²SCAN DFPT Raman tensors and χ⁽²⁾ with their ground state (3 atoms, 6×6×6 k-mesh, 8×8×8 k-mesh for the density and further k-points of its own for the field's response): 14 s on 16 vCPUs (AMD EPYC).", "Together these used 4.6 vCPU-minutes."]}}